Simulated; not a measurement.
{"property": "hyperfine couplings of a paramagnetic defect, as ESR and ENDOR would see them", "host": "silicon", "formula": "Si", "defect": "a vacancy of Si", "symbol": "v_Si", "charge": -1, "spin_S": "1/2", "method": "Every coupling is calculated by DFT, and not measured, in the plane-wave PAW program VASP 6.6.1 (a patched build), with the tensors as in Szász, Hornos, Marsman and Gali (Phys. Rev. B 88, 075202). Each is under its method's name: the screened hybrid HSE06; DD-PBE0, an unscreened hybrid with a share of 1/ε∞ = 0.089 of exact exchange (with ε∞ from HSE06 in our DFT code); the meta-GGA r²SCAN; or the GGA PBEsol. With less exact exchange a trapped carrier tends to spread further. The cell has 216 sites, on r²SCAN's lattice from our DFT code, with the Γ point alone, a cutoff of 280 eV and the PAW files Si_GW. The starting structure and the spin came from an earlier search over sites, shapes and spins, in r²SCAN and HSE06 in our DFT code. HSE06 relaxed it at that spin, aiming at forces under 0.05 eV/Å. Each method was then made self-consistent at that one structure and spin, from HSE06's orbitals. To show the one k-point's error, which is probably smaller in the hybrids, PBEsol was also run on a 2×2×2 Monkhorst–Pack mesh. It leaves out the frozen core's polarisation at Si. The calculation is scalar-relativistic, with no spin–orbit coupling, and so has no g shift and no orbital term. It has no vibrations either. Nuclear spins, moments and abundances are from EasySpin's table, after Stone (IAEA INDC(NDS)-0658 and 0650).", "lab_check": "For nuclei other than transition-metal guests' own, the method passed its check against 73 measured couplings of 45 centres: HSE06's median error in a coupling's size was 7%, with 65 within 30%. DD-PBE0's was 7%, r²SCAN's 10% and PBEsol's 19%. HSE06's median error in 16 measured quadrupole couplings' sizes was 8%, and 58 of 71 centres had the point group of their source's model. Signs weren't checked, and many of the measured values were read from abstracts or from others' tables. Another 8 measured centres have no finished calculation.", "known_error": "In tests in HSE06 on a few centres, the largest coupling of the atom with the most spin changed by up to 7% in a cell twice as large (5 centres, in SiC, AlN, Si₃N₄ and HfO₂), by up to 3% with a higher cutoff and finer grids (9 centres), and by under 1% when relaxed further (10). In the first two of those tests, weaker couplings changed by up to 11% and 6%. All of those were at the Γ point. For five more centres in smaller cells of InGaZnO₄, In₂O₃ and ZnO, three of them at a mean-value point, the higher cutoff and finer grids changed none by over 4%. In narrower gaps the spin reaches further, and the errors are larger: for Se⁺ in Si, in PBEsol, 512 sites on a mesh changed the nearest Si's coupling by about 20%, and a weaker one by over a factor of two. Each PAW file was tested on a few small radicals or free ions, against all-electron X2C in PySCF in the same functional, with the coupling's operator by our own code. Each isotope below has VASP's error in a for the worst test with s-like spin, and for the worst with pure p or d spin, whose a comes from polarisation alone, where there was such a test. Those errors are percentages of the all-electron HSE06 value, and a positive one lies on the side away from zero. With p or d spin, much of r²SCAN's and PBEsol's difference from HSE06 in a is this error in the core's treatment, so b and the atoms' spins compare the functionals more fairly. The field gradients weren't tested in that way. Quadrupole couplings of B, Zn, Ga, Ge and In may be somewhat off. Searching 61 defects again, with three times the random moves, found a lower state at 7 of their 183 stable charges (4%).", "definitions": "Couplings are for H = S·A·I, with the state's whole spin S, and include the sign of the isotope's magnetic moment. The isotropic part a is the contact term. The axial part b is half of the dipolar principal value of largest size, so an axial tensor has a + 2b along its axis and a − b across it. At g = 2, 28.0 MHz splits a line by 1 mT. Vzz is the electric field gradient's principal value of largest size, and η is |Vxx − Vyy|/|Vzz|. In the methods other than HSE06, b and Vzz are from the principal values whose axes lie nearest to HSE06's. An atom's spin is the net spin, in electrons, of all the space that is nearer to it than to any other atom, so a vacancy's is shared among its neighbours. The parts by angular momentum are those within its PAW sphere, which misses much of a diffuse orbital and can take in some of a neighbour's. Places are in Å from the defect's middle. They and the axes are in the Cartesian frame of the primitive cell below. A small v is a vacancy.", "notes": ["The search's lowest state in HSE06 was a quartet. The distorted doublet just above it is given by our choice, since a hybrid can favour a high spin too much.", "Another state, with S = 3/2, was relaxed too, and in HSE06 lies 0.08 eV below this one, which is too close to tell which is the ground state."], "structure_in_HSE06": {"in_words": "A 4-fold site of Si is empty.", "atoms_as_element_x_y_z_spin": ["Si 1.38 -0.99 -0.99 0.02", "Si 1.38 0.99 0.99 0.02", "Si -1.31 -1.18 1.18 0.26", "Si -1.33 1.20 -1.20 0.26"]}, "spin_on_all_atoms_by_element": {"HSE06": {"Si": 1.0}, "DD-PBE0": {"Si": 1.0}, "r²SCAN": {"Si": 1.0}, "PBEsol": {"Si": 1.0}, "PBEsol on the mesh": {"Si": 1.0}}, "isotopes": {"²⁹Si": {"I": "1/2", "γ/2π_MHz/T": -8.465, "natural_abundance_percent": 4.6832, "tests_on_radicals": {"with s-like spin": {"all_electron_a_in_HSE06_MHz": -416, "VASP's_error_percent": {"HSE06": 1, "r²SCAN": -5, "PBEsol": 2}}, "with pure p spin": {"all_electron_a_in_HSE06_MHz": -145, "VASP's_error_percent": {"HSE06": 3, "r²SCAN": -15, "PBEsol": 8}}, "VASP's_error_in_b_in_HSE06_percent": -1}}}, "about_the_shells": "No symmetry was imposed on the runs. The approximate point group has those of the crystal's operations that keep the nearby atoms within 0.07 Å (0.2 Å in a flexible network, if its bonds match), and the main spins and their couplings within 15%, in HSE06 or on a mesh if one was run. Spins and tensors are averaged over it, since the supercell and its k-point often have less symmetry than the defect. Where they split like nuclei by more than that, the group found is too low. A shell is the nuclei of one element that lie about as far from the defect's middle and whose principal values match within about 5% of the largest, by symmetry or by chance. Its values are their mean, and its place, neighbours and axis are those of one of them. Only the defect's own atoms, those with the most spin and the most strongly coupled are given, and none that lies nearly as close to the defect's image in the next cell. The values are for one frozen structure, whose spin can be gathered on fewer atoms than ESR finds. A real centre that hops or tunnels between like distortions shows their average, and one on another of the host's sites may differ.", "approximate_point_group": "C2v", "shells": [{"nucleus": "²⁹Si", "count": 2, "role": "the one with the most spin in HSE06", "place_Å": "-1.31 -1.18 1.18", "neighbours": "3 Si at 2.35 to 2.40 Å", "spin_on_each_atom": {"HSE06": 0.26, "DD-PBE0": 0.238, "r²SCAN": 0.252, "PBEsol": 0.196, "PBEsol on the mesh": 0.214}, "spin_in_its_sphere_in_HSE06": {"s": 0.041, "p": 0.08}, "isotropic_a_MHz": {"HSE06": -370, "DD-PBE0": -337, "r²SCAN": -373, "PBEsol": -304, "PBEsol on the mesh": -297}, "axial_b_MHz": {"HSE06": -25.1, "DD-PBE0": -22.7, "r²SCAN": -24.1, "PBEsol": -17.7, "PBEsol on the mesh": -19.8}, "principal_values_in_HSE06_MHz": [-420, -347, -343], "axis_of_b_in_HSE06": "0.58 0.58 -0.58"}, {"nucleus": "²⁹Si", "count": 2, "place_Å": "-0.06 -2.63 2.63", "from_the_nearest_atom_with_the_most_spin_Å": 2.4, "neighbours": "4 Si at 2.36 to 2.40 Å", "spin_on_each_atom": {"HSE06": 0.056, "DD-PBE0": 0.054, "r²SCAN": 0.054, "PBEsol": 0.049, "PBEsol on the mesh": 0.051}, "spin_in_its_sphere_in_HSE06": {"s": 0.004, "p": 0.015, "d": 0.003}, "isotropic_a_MHz": {"PBEsol": -27.4, "PBEsol on the mesh": -40.5}, "axial_b_MHz": {"HSE06": -5.68, "DD-PBE0": -5.42, "r²SCAN": -5.41, "PBEsol": -4.96, "PBEsol on the mesh": -4.59}, "principal_values_in_HSE06_MHz": [-51.8, -35.7, -33.8], "axis_of_b_in_HSE06": "-0.56 0.59 -0.59"}, {"nucleus": "²⁹Si", "count": 2, "caution": "Some of these results are doubtful; see the notes after them.", "place_Å": "-1.35 -4.04 4.04", "from_the_nearest_atom_with_the_most_spin_Å": 4.05, "neighbours": "4 Si at 2.36 to 2.38 Å", "spin_on_each_atom": {"HSE06": 0.032, "DD-PBE0": 0.031, "r²SCAN": 0.032, "PBEsol": 0.026, "PBEsol on the mesh": 0.032}, "spin_in_its_sphere_in_HSE06": {"s": 0.003, "p": 0.011, "d": 0.001}, "isotropic_a_MHz": {"HSE06": -24.8, "DD-PBE0": -21.0, "r²SCAN": -25.6, "PBEsol": -12.1, "PBEsol on the mesh": -26.9}, "axial_b_MHz": {"HSE06": -3.97, "DD-PBE0": -3.78, "r²SCAN": -3.88, "PBEsol": -3.15, "PBEsol on the mesh": -3.47}, "principal_values_in_HSE06_MHz": [-32.8, -21.3, -20.5], "axis_of_b_in_HSE06": "-0.56 -0.59 0.59", "notes_on_the_results": {"caution": ["Between the one k-point and the mesh, PBEsol differs by over a third in this shell's largest hyperfine coupling, so every method is rough there."]}}, {"nucleus": "²⁹Si", "count": 4, "place_Å": "-4.09 4.08 -1.36", "from_the_nearest_atom_with_the_most_spin_Å": 3.99, "neighbours": "4 Si at 2.35 to 2.36 Å", "spin_on_each_atom": {"HSE06": 0.016, "DD-PBE0": 0.017, "r²SCAN": 0.017, "PBEsol": 0.017, "PBEsol on the mesh": 0.017}, "spin_in_its_sphere_in_HSE06": {"s": 0.001, "p": 0.006}, "isotropic_a_MHz": {"HSE06": -11.8, "DD-PBE0": -11.7, "r²SCAN": -13.2, "PBEsol": -11.5, "PBEsol on the mesh": -12.6}, "axial_b_MHz": {"HSE06": -2.16, "DD-PBE0": -2.18, "r²SCAN": -2.17, "PBEsol": -1.98, "PBEsol on the mesh": -2.14}, "principal_values_in_HSE06_MHz": [-16.1, -9.74, -9.47], "axis_of_b_in_HSE06": "0.54 -0.57 0.61"}, {"nucleus": "²⁹Si", "count": 2, "place_Å": "-0.01 5.43 -5.43", "from_the_nearest_atom_with_the_most_spin_Å": 6.12, "neighbours": "4 Si at 2.36 to 2.37 Å", "spin_on_each_atom": {"HSE06": 0.014, "DD-PBE0": 0.014, "r²SCAN": 0.014, "PBEsol": 0.012, "PBEsol on the mesh": 0.015}, "spin_in_its_sphere_in_HSE06": {"s": 0.001, "p": 0.005, "d": 0.001}, "isotropic_a_MHz": {"PBEsol": -10.2, "PBEsol on the mesh": -14.2}, "axial_b_MHz": {"HSE06": -1.8, "DD-PBE0": -1.79, "r²SCAN": -1.81, "PBEsol": -1.53, "PBEsol on the mesh": -1.45}, "principal_values_in_HSE06_MHz": [-13.3, -8.05, -7.77], "axis_of_b_in_HSE06": "0.42 0.64 -0.64"}], "agreement_between_methods": {"about": "Each is against HSE06. The overlap is 1 − Σ|s − s′|/Σ(|s| + |s′|) over all atoms, and is 1 where their spins are the same. The counts and the mean are over the shells above that have a principal value of 5 MHz or more in HSE06, and the mean is of the changes' sizes, in the principal value whose axis lies nearest to that of HSE06's largest.", "DD-PBE0": {"overlap_of_the_atoms'_spins": 0.95, "shells_with_the_same_sign_of_a": "5 of 5", "same_strongest_shell": true, "mean_change_in_the_largest_principal_value_percent": 7}, "r²SCAN": {"overlap_of_the_atoms'_spins": 0.97, "shells_with_the_same_sign_of_a": "5 of 5", "same_strongest_shell": true, "mean_change_in_the_largest_principal_value_percent": 6}, "PBEsol": {"overlap_of_the_atoms'_spins": 0.84, "shells_with_the_same_sign_of_a": "5 of 5", "same_strongest_shell": true, "mean_change_in_the_largest_principal_value_percent": 19}}, "host_crystal": {"space_group": "Fd-3m", "primitive_cell_Å": ["0.0000 2.7221 -2.7221", "-2.7221 -2.7221 0.0000", "0.0000 2.7221 2.7221"], "supercell_matrix": [[-3, -6, -3], [-3, 0, 3], [-3, 0, -3]], "nearest_image_Å": 16.3}, "run_times": ["a rough start in PBEsol or PBEsol+U, an HSE06 relaxation, and the couplings in HSE06 and then in the three other methods, and in PBEsol on a mesh, in VASP (215 atoms): 4,025 s on 32 vCPUs (AMD EPYC).", "a rough start in PBEsol or PBEsol+U and an HSE06 relaxation of the other state, in VASP (215 atoms): 1,799 s on 32 vCPUs (AMD EPYC)."]}